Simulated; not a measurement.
{"series": "Gases splitting across P–O in borophosphosilicate glass with three B and two P to 14 Si", "what_changes": "the gas", "about": "These values are gathered from the members' own records, and the series may have further members that aren't given here. A pair of members is compared in the methods that have both. The methods disagree on it if two put it in opposite orders, each by more than any stated margin, and it's otherwise too close to tell if one is within that margin. Signs are counted likewise. A percentage is null where the mean size is within the margin. Agreement between methods doesn't show that they're right.", "quantities": [{"quantity": "the lowest top over the free gas, in eV", "methods_and_checks": ["Plane-wave PAW DFT in VASP 6.6.1, at Γ, in periodic amorphous cells with no surface, which a learned potential quenched or annealed and DFT relaxed. The learned potential PET-MAD searched the bonds, and r²SCAN+rVV10 repeated a few. The other methods are single points at its structures. A molecule H–Y splits across a bond M–X, to give M–Y and X–H. It reacts, with no second one to help it, and energies have no zero-point term. A top is a path's highest saddle, and its barrier counts from the lowest minimum found before it, inside the film. A lowest value is among the few bonds that DFT repeated, and a typical one is a mean over about three near the potential's median. Energies over the free gas include the strain of making room in a cell of fixed volume, which a surface would spare, and which can outweigh the bonds' own energies in a dense film or for a large molecule. At a metal, Y usually ends among several cations, of which M is only one and needn't be the nearest, so a film's different bonds can give much the same products. In a silicate X may have no second Si, so that the reaction there cuts no bridge between two Si. These reactions missed our thin check against measurements: the lowest energies of reaction were about 1.1 eV (530%) too low, the measured ones lay between our lowest and typical ones, and one of three orders was wrong. In small molecules all four functionals put such tops about 0.2 eV (15%) under CCSD(T)'s, so their agreement doesn't bound the error. A typical value is also unsure by about 0.2 eV (11 to 27%), from the choice of bonds. In films with a metal, a harder search moved values by up to 0.4 eV (about half their size), and a large molecule's typical ones by far more."], "members": [{"member": "H₂", "note": "The path's stretches weren't all joined by saddles' own descents, so it may have a further hump.", "r²SCAN+rVV10": 0.98, "r²SCAN": 1.07, "rev-vdW-DF2": 1.01, "PBE0-D3(BJ)": 0.91}, {"member": "NH₃", "r²SCAN+rVV10": 0.96, "r²SCAN": 1.21, "rev-vdW-DF2": 0.79, "PBE0-D3(BJ)": 1.04}, {"member": "H₂O", "note": "The path's stretches weren't all joined by saddles' own descents, so it may have a further hump.", "r²SCAN+rVV10": 0.58, "r²SCAN": 0.82, "rev-vdW-DF2": 0.64, "PBE0-D3(BJ)": 0.75}, {"member": "CH₃OH", "note": "The path's stretches weren't all joined by saddles' own descents, so it may have a further hump.", "r²SCAN+rVV10": 0.64, "r²SCAN": 1.01, "rev-vdW-DF2": 0.69, "PBE0-D3(BJ)": 0.77}, {"member": "HF", "note": "Of the 6 bonds studied, the molecule splits at another bond first at 1. By the potential, the molecule splits at another bond first at 4 of 24 random bonds, so it may have easier ways to react. The path's stretches weren't all joined by saddles' own descents, so it may have a further hump.", "r²SCAN+rVV10": 0.31, "r²SCAN": 0.47, "rev-vdW-DF2": 0.4, "PBE0-D3(BJ)": 0.5}, {"member": "H₂S", "note": "The path's stretches weren't all joined by saddles' own descents, so it may have a further hump.", "r²SCAN+rVV10": 1.01, "r²SCAN": 1.36, "rev-vdW-DF2": 0.95, "PBE0-D3(BJ)": 1.04}, {"member": "HCl", "note": "Of the 6 bonds studied, the molecule splits at another bond first at 1.", "r²SCAN+rVV10": 0.89, "r²SCAN": 1.19, "rev-vdW-DF2": 0.87, "PBE0-D3(BJ)": 0.99}, {"member": "HBr", "note": "With the gas taken from the path's start, the film relaxes to a form 0.14 eV over its first, so energies over the bare film may be too high by as much, and the barrier off by as much. The path's stretches weren't all joined by saddles' own descents, so it may have a further hump.", "r²SCAN+rVV10": 0.63, "r²SCAN": 0.96, "rev-vdW-DF2": 0.63, "PBE0-D3(BJ)": 0.56}], "agreement": {"margin": 0.1, "all methods": {"on_each_member's_sign": {"agree": 8, "disagree": 0}, "on_each_pair's_order": {"agree": 16, "disagree": 3, "too_close_to_tell": 9}}, "r²SCAN against r²SCAN+rVV10": {"on_each_member's_sign": {"agree": 8, "disagree": 0}, "on_each_pair's_order": {"agree": 19, "disagree": 0, "too_close_to_tell": 9}, "mean_difference": 0.261, "mean_absolute_difference_as_percent_of_the_mean_size": 34.8, "mean_absolute_difference_in_changes_between_members_as_percent_of_their_mean_size": 39.7}, "rev-vdW-DF2 against r²SCAN+rVV10": {"on_each_member's_sign": {"agree": 8, "disagree": 0}, "on_each_pair's_order": {"agree": 18, "disagree": 0, "too_close_to_tell": 10}, "mean_difference": -0.0025, "mean_absolute_difference_as_percent_of_the_mean_size": 8.0, "mean_absolute_difference_in_changes_between_members_as_percent_of_their_mean_size": 32.7}, "PBE0-D3(BJ) against r²SCAN+rVV10": {"on_each_member's_sign": {"agree": 8, "disagree": 0}, "on_each_pair's_order": {"agree": 18, "disagree": 0, "too_close_to_tell": 10}, "mean_difference": 0.07, "mean_absolute_difference_as_percent_of_the_mean_size": 14.0, "mean_absolute_difference_in_changes_between_members_as_percent_of_their_mean_size": 41.0}}}, {"quantity": "the barrier at the bond with the lowest top, in eV", "methods_and_checks": ["Plane-wave PAW DFT in VASP 6.6.1, at Γ, in periodic amorphous cells with no surface, which a learned potential quenched or annealed and DFT relaxed. The learned potential PET-MAD searched the bonds, and r²SCAN+rVV10 repeated a few. The other methods are single points at its structures. A molecule H–Y splits across a bond M–X, to give M–Y and X–H. It reacts, with no second one to help it, and energies have no zero-point term. A top is a path's highest saddle, and its barrier counts from the lowest minimum found before it, inside the film. A lowest value is among the few bonds that DFT repeated, and a typical one is a mean over about three near the potential's median. Energies over the free gas include the strain of making room in a cell of fixed volume, which a surface would spare, and which can outweigh the bonds' own energies in a dense film or for a large molecule. At a metal, Y usually ends among several cations, of which M is only one and needn't be the nearest, so a film's different bonds can give much the same products. In a silicate X may have no second Si, so that the reaction there cuts no bridge between two Si. These reactions missed our thin check against measurements: the lowest energies of reaction were about 1.1 eV (530%) too low, the measured ones lay between our lowest and typical ones, and one of three orders was wrong. In small molecules all four functionals put such tops about 0.2 eV (15%) under CCSD(T)'s, so their agreement doesn't bound the error. A typical value is also unsure by about 0.2 eV (11 to 27%), from the choice of bonds. In films with a metal, a harder search moved values by up to 0.4 eV (about half their size), and a large molecule's typical ones by far more."], "members": [{"member": "H₂", "note": "The path's stretches weren't all joined by saddles' own descents, so it may have a further hump.", "r²SCAN+rVV10": 1.05, "r²SCAN": 1.04, "rev-vdW-DF2": 1.05, "PBE0-D3(BJ)": 0.98}, {"member": "NH₃", "r²SCAN+rVV10": 1.94, "r²SCAN": 1.95, "rev-vdW-DF2": 1.72, "PBE0-D3(BJ)": 2.01}, {"member": "H₂O", "note": "The path's stretches weren't all joined by saddles' own descents, so it may have a further hump.", "r²SCAN+rVV10": 1.56, "r²SCAN": 1.6, "rev-vdW-DF2": 1.59, "PBE0-D3(BJ)": 1.66}, {"member": "CH₃OH", "note": "The path's stretches weren't all joined by saddles' own descents, so it may have a further hump.", "r²SCAN+rVV10": 1.31, "r²SCAN": 1.32, "rev-vdW-DF2": 1.24, "PBE0-D3(BJ)": 1.34}, {"member": "HF", "note": "Of the 6 bonds studied, the molecule splits at another bond first at 1. By the potential, the molecule splits at another bond first at 4 of 24 random bonds, so it may have easier ways to react. The path's stretches weren't all joined by saddles' own descents, so it may have a further hump.", "r²SCAN+rVV10": 1.01, "r²SCAN": 1.02, "rev-vdW-DF2": 0.99, "PBE0-D3(BJ)": 1.1}, {"member": "H₂S", "note": "The path's stretches weren't all joined by saddles' own descents, so it may have a further hump.", "r²SCAN+rVV10": 1.34, "r²SCAN": 1.36, "rev-vdW-DF2": 1.22, "PBE0-D3(BJ)": 1.38}, {"member": "HCl", "note": "Of the 6 bonds studied, the molecule splits at another bond first at 1.", "r²SCAN+rVV10": 1.41, "r²SCAN": 1.43, "rev-vdW-DF2": 1.3, "PBE0-D3(BJ)": 1.47}, {"member": "HBr", "note": "It counts from a minimum at which the reaction has already begun. With the gas taken from the path's start, the film relaxes to a form 0.14 eV over its first, so energies over the bare film may be too high by as much, and the barrier off by as much. The path's stretches weren't all joined by saddles' own descents, so it may have a further hump.", "r²SCAN+rVV10": 1.0, "r²SCAN": 1.0, "rev-vdW-DF2": 0.76, "PBE0-D3(BJ)": 0.93}], "agreement": {"margin": 0.1, "all methods": {"on_each_member's_sign": {"agree": 8, "disagree": 0}, "on_each_pair's_order": {"agree": 22, "disagree": 0, "too_close_to_tell": 6}}, "r²SCAN against r²SCAN+rVV10": {"on_each_member's_sign": {"agree": 8, "disagree": 0}, "on_each_pair's_order": {"agree": 22, "disagree": 0, "too_close_to_tell": 6}, "mean_difference": 0.0125, "mean_absolute_difference_as_percent_of_the_mean_size": 1.1, "mean_absolute_difference_in_changes_between_members_as_percent_of_their_mean_size": 4.6}, "rev-vdW-DF2 against r²SCAN+rVV10": {"on_each_member's_sign": {"agree": 8, "disagree": 0}, "on_each_pair's_order": {"agree": 22, "disagree": 0, "too_close_to_tell": 6}, "mean_difference": -0.0938, "mean_absolute_difference_as_percent_of_the_mean_size": 7.6, "mean_absolute_difference_in_changes_between_members_as_percent_of_their_mean_size": 31.9}, "PBE0-D3(BJ) against r²SCAN+rVV10": {"on_each_member's_sign": {"agree": 8, "disagree": 0}, "on_each_pair's_order": {"agree": 22, "disagree": 0, "too_close_to_tell": 6}, "mean_difference": 0.0312, "mean_absolute_difference_as_percent_of_the_mean_size": 5.0, "mean_absolute_difference_in_changes_between_members_as_percent_of_their_mean_size": 20.4}}}, {"quantity": "the lowest energy of reaction, in eV", "methods_and_checks": ["Plane-wave PAW DFT in VASP 6.6.1, at Γ, in periodic amorphous cells with no surface, which a learned potential quenched or annealed and DFT relaxed. The learned potential PET-MAD searched the bonds, and r²SCAN+rVV10 repeated a few. The other methods are single points at its structures. A molecule H–Y splits across a bond M–X, to give M–Y and X–H. It reacts, with no second one to help it, and energies have no zero-point term. A top is a path's highest saddle, and its barrier counts from the lowest minimum found before it, inside the film. A lowest value is among the few bonds that DFT repeated, and a typical one is a mean over about three near the potential's median. Energies over the free gas include the strain of making room in a cell of fixed volume, which a surface would spare, and which can outweigh the bonds' own energies in a dense film or for a large molecule. At a metal, Y usually ends among several cations, of which M is only one and needn't be the nearest, so a film's different bonds can give much the same products. In a silicate X may have no second Si, so that the reaction there cuts no bridge between two Si. These reactions missed our thin check against measurements: the lowest energies of reaction were about 1.1 eV (530%) too low, the measured ones lay between our lowest and typical ones, and one of three orders was wrong. In small molecules all four functionals put such tops about 0.2 eV (15%) under CCSD(T)'s, so their agreement doesn't bound the error. A typical value is also unsure by about 0.2 eV (11 to 27%), from the choice of bonds. In films with a metal, a harder search moved values by up to 0.4 eV (about half their size), and a large molecule's typical ones by far more."], "members": [{"member": "H₂", "r²SCAN+rVV10": -0.23, "r²SCAN": -0.12, "rev-vdW-DF2": -0.14, "PBE0-D3(BJ)": -0.28}, {"member": "NH₃", "r²SCAN+rVV10": -0.69, "r²SCAN": -0.45, "rev-vdW-DF2": -0.57, "PBE0-D3(BJ)": -0.66}, {"member": "H₂O", "r²SCAN+rVV10": -0.81, "r²SCAN": -0.61, "rev-vdW-DF2": -0.66, "PBE0-D3(BJ)": -0.7}, {"member": "CH₃OH", "r²SCAN+rVV10": -0.83, "r²SCAN": -0.44, "rev-vdW-DF2": -0.67, "PBE0-D3(BJ)": -0.69}, {"member": "HF", "r²SCAN+rVV10": -0.87, "r²SCAN": -0.69, "rev-vdW-DF2": -0.63, "PBE0-D3(BJ)": -0.68}, {"member": "H₂S", "r²SCAN+rVV10": -0.25, "r²SCAN": 0.08, "rev-vdW-DF2": -0.14, "PBE0-D3(BJ)": -0.31}, {"member": "HCl", "r²SCAN+rVV10": -0.19, "r²SCAN": 0.09, "rev-vdW-DF2": -0.1, "PBE0-D3(BJ)": -0.11}, {"member": "HBr", "r²SCAN+rVV10": -0.06, "r²SCAN": 0.23, "rev-vdW-DF2": 0.0, "PBE0-D3(BJ)": -0.11}], "agreement": {"margin": 0.1, "all methods": {"on_each_member's_sign": {"agree": 5, "disagree": 1, "too_close_to_tell": 2}, "on_each_pair's_order": {"agree": 18, "disagree": 0, "too_close_to_tell": 10}}, "r²SCAN against r²SCAN+rVV10": {"on_each_member's_sign": {"agree": 5, "disagree": 0, "too_close_to_tell": 3}, "on_each_pair's_order": {"agree": 21, "disagree": 0, "too_close_to_tell": 7}, "mean_difference": 0.253, "mean_absolute_difference_as_percent_of_the_mean_size": 51.4, "mean_absolute_difference_in_changes_between_members_as_percent_of_their_mean_size": 27.3}, "rev-vdW-DF2 against r²SCAN+rVV10": {"on_each_member's_sign": {"agree": 6, "disagree": 0, "too_close_to_tell": 2}, "on_each_pair's_order": {"agree": 18, "disagree": 0, "too_close_to_tell": 10}, "mean_difference": 0.128, "mean_absolute_difference_as_percent_of_the_mean_size": 26.0, "mean_absolute_difference_in_changes_between_members_as_percent_of_their_mean_size": 16.3}, "PBE0-D3(BJ) against r²SCAN+rVV10": {"on_each_member's_sign": {"agree": 7, "disagree": 0, "too_close_to_tell": 1}, "on_each_pair's_order": {"agree": 18, "disagree": 0, "too_close_to_tell": 10}, "mean_difference": 0.0487, "mean_absolute_difference_as_percent_of_the_mean_size": 18.1, "mean_absolute_difference_in_changes_between_members_as_percent_of_their_mean_size": 29.2}}}, {"quantity": "a typical top over the free gas, in eV", "methods_and_checks": ["Plane-wave PAW DFT in VASP 6.6.1, at Γ, in periodic amorphous cells with no surface, which a learned potential quenched or annealed and DFT relaxed. The learned potential PET-MAD searched the bonds, and r²SCAN+rVV10 repeated a few. The other methods are single points at its structures. A molecule H–Y splits across a bond M–X, to give M–Y and X–H. It reacts, with no second one to help it, and energies have no zero-point term. A top is a path's highest saddle, and its barrier counts from the lowest minimum found before it, inside the film. A lowest value is among the few bonds that DFT repeated, and a typical one is a mean over about three near the potential's median. Energies over the free gas include the strain of making room in a cell of fixed volume, which a surface would spare, and which can outweigh the bonds' own energies in a dense film or for a large molecule. At a metal, Y usually ends among several cations, of which M is only one and needn't be the nearest, so a film's different bonds can give much the same products. In a silicate X may have no second Si, so that the reaction there cuts no bridge between two Si. These reactions missed our thin check against measurements: the lowest energies of reaction were about 1.1 eV (530%) too low, the measured ones lay between our lowest and typical ones, and one of three orders was wrong. In small molecules all four functionals put such tops about 0.2 eV (15%) under CCSD(T)'s, so their agreement doesn't bound the error. A typical value is also unsure by about 0.2 eV (11 to 27%), from the choice of bonds. In films with a metal, a harder search moved values by up to 0.4 eV (about half their size), and a large molecule's typical ones by far more."], "members": [{"member": "H₂", "note": "It's over 3 bonds. A doubt at one of them: The path's stretches weren't all joined by saddles' own descents, so it may have a further hump. A doubt at one of them: The path's stretches weren't all joined by saddles' own descents, so it may have a further hump. A doubt at one of them: The path's stretches weren't all joined by saddles' own descents, so it may have a further hump.", "r²SCAN+rVV10": 2.03, "r²SCAN": 2.14, "rev-vdW-DF2": 1.99, "PBE0-D3(BJ)": 2.0}, {"member": "NH₃", "note": "It's over 3 bonds. A doubt at one of them: The path's stretches weren't all joined by saddles' own descents, so it may have a further hump. A doubt at one of them: The path's stretches weren't all joined by saddles' own descents, so it may have a further hump. A doubt at one of them: The path's stretches weren't all joined by saddles' own descents, so it may have a further hump.", "r²SCAN+rVV10": 1.39, "r²SCAN": 1.66, "rev-vdW-DF2": 1.34, "PBE0-D3(BJ)": 1.48}, {"member": "H₂O", "note": "It's over 3 bonds. A doubt at one of them: The path's stretches weren't all joined by saddles' own descents, so it may have a further hump. A doubt at one of them: The path's stretches weren't all joined by saddles' own descents, so it may have a further hump. A doubt at one of them: The path's stretches weren't all joined by saddles' own descents, so it may have a further hump.", "r²SCAN+rVV10": 0.93, "r²SCAN": 1.15, "rev-vdW-DF2": 0.98, "PBE0-D3(BJ)": 1.1}, {"member": "CH₃OH", "note": "It's over 3 bonds. A doubt at one of them: The path's stretches weren't all joined by saddles' own descents, so it may have a further hump. A doubt at one of them: The path's stretches weren't all joined by saddles' own descents, so it may have a further hump.", "r²SCAN+rVV10": 1.39, "r²SCAN": 1.8, "rev-vdW-DF2": 1.39, "PBE0-D3(BJ)": 1.57}, {"member": "HF", "note": "It's over 3 bonds. A doubt at one of them: The path's stretches weren't all joined by saddles' own descents, so it may have a further hump. A doubt at one of them: The path's stretches weren't all joined by saddles' own descents, so it may have a further hump. A doubt at one of them: The path's stretches weren't all joined by saddles' own descents, so it may have a further hump.", "r²SCAN+rVV10": 0.81, "r²SCAN": 0.97, "rev-vdW-DF2": 0.86, "PBE0-D3(BJ)": 1.01}, {"member": "H₂S", "note": "It's over 3 bonds. A doubt at one of them: The path's stretches weren't all joined by saddles' own descents, so it may have a further hump. A doubt at one of them: The path's stretches weren't all joined by saddles' own descents, so it may have a further hump.", "r²SCAN+rVV10": 2.09, "r²SCAN": 2.45, "rev-vdW-DF2": 1.96, "PBE0-D3(BJ)": 2.14}, {"member": "HCl", "note": "It's over 3 bonds. A doubt at one of them: The path's stretches weren't all joined by saddles' own descents, so it may have a further hump. A doubt at one of them: The path's stretches weren't all joined by saddles' own descents, so it may have a further hump.", "r²SCAN+rVV10": 1.87, "r²SCAN": 2.17, "rev-vdW-DF2": 1.81, "PBE0-D3(BJ)": 1.98}, {"member": "HBr", "note": "It's over 3 bonds.", "r²SCAN+rVV10": 1.87, "r²SCAN": 2.22, "rev-vdW-DF2": 1.78, "PBE0-D3(BJ)": 1.94}], "agreement": {"margin": 0.1, "all methods": {"on_each_member's_sign": {"agree": 8, "disagree": 0}, "on_each_pair's_order": {"agree": 22, "disagree": 0, "too_close_to_tell": 6}}, "r²SCAN against r²SCAN+rVV10": {"on_each_member's_sign": {"agree": 8, "disagree": 0}, "on_each_pair's_order": {"agree": 23, "disagree": 0, "too_close_to_tell": 5}, "mean_difference": 0.273, "mean_absolute_difference_as_percent_of_the_mean_size": 17.6, "mean_absolute_difference_in_changes_between_members_as_percent_of_their_mean_size": 21.5}, "rev-vdW-DF2 against r²SCAN+rVV10": {"on_each_member's_sign": {"agree": 8, "disagree": 0}, "on_each_pair's_order": {"agree": 25, "disagree": 0, "too_close_to_tell": 3}, "mean_difference": -0.0337, "mean_absolute_difference_as_percent_of_the_mean_size": 3.8, "mean_absolute_difference_in_changes_between_members_as_percent_of_their_mean_size": 13.1}, "PBE0-D3(BJ) against r²SCAN+rVV10": {"on_each_member's_sign": {"agree": 8, "disagree": 0}, "on_each_pair's_order": {"agree": 22, "disagree": 0, "too_close_to_tell": 6}, "mean_difference": 0.105, "mean_absolute_difference_as_percent_of_the_mean_size": 7.3, "mean_absolute_difference_in_changes_between_members_as_percent_of_their_mean_size": 15.8}}}, {"quantity": "a typical barrier, in eV", "methods_and_checks": ["Plane-wave PAW DFT in VASP 6.6.1, at Γ, in periodic amorphous cells with no surface, which a learned potential quenched or annealed and DFT relaxed. The learned potential PET-MAD searched the bonds, and r²SCAN+rVV10 repeated a few. The other methods are single points at its structures. A molecule H–Y splits across a bond M–X, to give M–Y and X–H. It reacts, with no second one to help it, and energies have no zero-point term. A top is a path's highest saddle, and its barrier counts from the lowest minimum found before it, inside the film. A lowest value is among the few bonds that DFT repeated, and a typical one is a mean over about three near the potential's median. Energies over the free gas include the strain of making room in a cell of fixed volume, which a surface would spare, and which can outweigh the bonds' own energies in a dense film or for a large molecule. At a metal, Y usually ends among several cations, of which M is only one and needn't be the nearest, so a film's different bonds can give much the same products. In a silicate X may have no second Si, so that the reaction there cuts no bridge between two Si. These reactions missed our thin check against measurements: the lowest energies of reaction were about 1.1 eV (530%) too low, the measured ones lay between our lowest and typical ones, and one of three orders was wrong. In small molecules all four functionals put such tops about 0.2 eV (15%) under CCSD(T)'s, so their agreement doesn't bound the error. A typical value is also unsure by about 0.2 eV (11 to 27%), from the choice of bonds. In films with a metal, a harder search moved values by up to 0.4 eV (about half their size), and a large molecule's typical ones by far more."], "members": [{"member": "H₂", "note": "It's over 3 bonds. A doubt at one of them: The path's stretches weren't all joined by saddles' own descents, so it may have a further hump. A doubt at one of them: The path's stretches weren't all joined by saddles' own descents, so it may have a further hump. A doubt at one of them: The path's stretches weren't all joined by saddles' own descents, so it may have a further hump.", "r²SCAN+rVV10": 2.14, "r²SCAN": 2.16, "rev-vdW-DF2": 2.1, "PBE0-D3(BJ)": 2.13}, {"member": "NH₃", "note": "It's over 3 bonds. A doubt at one of them: The path's stretches weren't all joined by saddles' own descents, so it may have a further hump. A doubt at one of them: The path's stretches weren't all joined by saddles' own descents, so it may have a further hump. A doubt at one of them: The path's stretches weren't all joined by saddles' own descents, so it may have a further hump.", "r²SCAN+rVV10": 1.96, "r²SCAN": 1.98, "rev-vdW-DF2": 1.82, "PBE0-D3(BJ)": 2.06}, {"member": "H₂O", "note": "It's over 3 bonds. A doubt at one of them: The path's stretches weren't all joined by saddles' own descents, so it may have a further hump. A doubt at one of them: The path's stretches weren't all joined by saddles' own descents, so it may have a further hump. A doubt at one of them: The path's stretches weren't all joined by saddles' own descents, so it may have a further hump.", "r²SCAN+rVV10": 1.7, "r²SCAN": 1.72, "rev-vdW-DF2": 1.67, "PBE0-D3(BJ)": 1.79}, {"member": "CH₃OH", "note": "It's over 3 bonds. A doubt at one of them: The path's stretches weren't all joined by saddles' own descents, so it may have a further hump. A doubt at one of them: The path's stretches weren't all joined by saddles' own descents, so it may have a further hump.", "r²SCAN+rVV10": 1.95, "r²SCAN": 1.97, "rev-vdW-DF2": 1.8, "PBE0-D3(BJ)": 2.01}, {"member": "HF", "note": "It's over 3 bonds. A doubt at one of them: The path's stretches weren't all joined by saddles' own descents, so it may have a further hump. A doubt at one of them: The path's stretches weren't all joined by saddles' own descents, so it may have a further hump. A doubt at one of them: The path's stretches weren't all joined by saddles' own descents, so it may have a further hump.", "r²SCAN+rVV10": 1.48, "r²SCAN": 1.48, "rev-vdW-DF2": 1.39, "PBE0-D3(BJ)": 1.53}, {"member": "H₂S", "note": "It's over 3 bonds. A doubt at one of them: The path's stretches weren't all joined by saddles' own descents, so it may have a further hump. A doubt at one of them: The path's stretches weren't all joined by saddles' own descents, so it may have a further hump.", "r²SCAN+rVV10": 2.19, "r²SCAN": 2.21, "rev-vdW-DF2": 1.98, "PBE0-D3(BJ)": 2.24}, {"member": "HCl", "note": "It's over 3 bonds. A doubt at one of them: The path's stretches weren't all joined by saddles' own descents, so it may have a further hump. A doubt at one of them: The path's stretches weren't all joined by saddles' own descents, so it may have a further hump.", "r²SCAN+rVV10": 2.1, "r²SCAN": 2.12, "rev-vdW-DF2": 1.95, "PBE0-D3(BJ)": 2.17}, {"member": "HBr", "note": "It's over 3 bonds.", "r²SCAN+rVV10": 2.09, "r²SCAN": 2.11, "rev-vdW-DF2": 1.9, "PBE0-D3(BJ)": 2.15}], "agreement": {"margin": 0.1, "all methods": {"on_each_member's_sign": {"agree": 8, "disagree": 0}, "on_each_pair's_order": {"agree": 18, "disagree": 1, "too_close_to_tell": 9}}, "r²SCAN against r²SCAN+rVV10": {"on_each_member's_sign": {"agree": 8, "disagree": 0}, "on_each_pair's_order": {"agree": 21, "disagree": 0, "too_close_to_tell": 7}, "mean_difference": 0.0175, "mean_absolute_difference_as_percent_of_the_mean_size": 0.9, "mean_absolute_difference_in_changes_between_members_as_percent_of_their_mean_size": 1.8}, "rev-vdW-DF2 against r²SCAN+rVV10": {"on_each_member's_sign": {"agree": 8, "disagree": 0}, "on_each_pair's_order": {"agree": 19, "disagree": 0, "too_close_to_tell": 9}, "mean_difference": -0.125, "mean_absolute_difference_as_percent_of_the_mean_size": 6.4, "mean_absolute_difference_in_changes_between_members_as_percent_of_their_mean_size": 28.4}, "PBE0-D3(BJ) against r²SCAN+rVV10": {"on_each_member's_sign": {"agree": 8, "disagree": 0}, "on_each_pair's_order": {"agree": 19, "disagree": 0, "too_close_to_tell": 9}, "mean_difference": 0.0587, "mean_absolute_difference_as_percent_of_the_mean_size": 3.1, "mean_absolute_difference_in_changes_between_members_as_percent_of_their_mean_size": 13.3}}}, {"quantity": "a typical energy of reaction, in eV", "methods_and_checks": ["Plane-wave PAW DFT in VASP 6.6.1, at Γ, in periodic amorphous cells with no surface, which a learned potential quenched or annealed and DFT relaxed. The learned potential PET-MAD searched the bonds, and r²SCAN+rVV10 repeated a few. The other methods are single points at its structures. A molecule H–Y splits across a bond M–X, to give M–Y and X–H. It reacts, with no second one to help it, and energies have no zero-point term. A top is a path's highest saddle, and its barrier counts from the lowest minimum found before it, inside the film. A lowest value is among the few bonds that DFT repeated, and a typical one is a mean over about three near the potential's median. Energies over the free gas include the strain of making room in a cell of fixed volume, which a surface would spare, and which can outweigh the bonds' own energies in a dense film or for a large molecule. At a metal, Y usually ends among several cations, of which M is only one and needn't be the nearest, so a film's different bonds can give much the same products. In a silicate X may have no second Si, so that the reaction there cuts no bridge between two Si. These reactions missed our thin check against measurements: the lowest energies of reaction were about 1.1 eV (530%) too low, the measured ones lay between our lowest and typical ones, and one of three orders was wrong. In small molecules all four functionals put such tops about 0.2 eV (15%) under CCSD(T)'s, so their agreement doesn't bound the error. A typical value is also unsure by about 0.2 eV (11 to 27%), from the choice of bonds. In films with a metal, a harder search moved values by up to 0.4 eV (about half their size), and a large molecule's typical ones by far more."], "members": [{"member": "H₂", "note": "It's over 3 bonds.", "r²SCAN+rVV10": 0.26, "r²SCAN": 0.36, "rev-vdW-DF2": 0.25, "PBE0-D3(BJ)": 0.2}, {"member": "NH₃", "note": "It's over 3 bonds.", "r²SCAN+rVV10": -0.06, "r²SCAN": 0.19, "rev-vdW-DF2": -0.03, "PBE0-D3(BJ)": -0.03}, {"member": "H₂O", "note": "It's over 3 bonds.", "r²SCAN+rVV10": -0.49, "r²SCAN": -0.29, "rev-vdW-DF2": -0.36, "PBE0-D3(BJ)": -0.4}, {"member": "CH₃OH", "note": "It's over 3 bonds. ", "r²SCAN+rVV10": -0.4, "r²SCAN": 0.01, "rev-vdW-DF2": -0.23, "PBE0-D3(BJ)": -0.25}, {"member": "HF", "note": "It's over 3 bonds.", "r²SCAN+rVV10": -0.25, "r²SCAN": -0.11, "rev-vdW-DF2": -0.08, "PBE0-D3(BJ)": -0.11}, {"member": "H₂S", "note": "It's over 3 bonds.", "r²SCAN+rVV10": 0.42, "r²SCAN": 0.79, "rev-vdW-DF2": 0.4, "PBE0-D3(BJ)": 0.46}, {"member": "HCl", "note": "It's over 3 bonds.", "r²SCAN+rVV10": 0.37, "r²SCAN": 0.68, "rev-vdW-DF2": 0.41, "PBE0-D3(BJ)": 0.47}, {"member": "HBr", "note": "It's over 3 bonds. A doubt at one of them: The film itself may have settled lower in the products, which DFT couldn't measure.", "r²SCAN+rVV10": 0.29, "r²SCAN": 0.62, "rev-vdW-DF2": 0.3, "PBE0-D3(BJ)": 0.3}], "agreement": {"margin": 0.1, "all methods": {"on_each_member's_sign": {"agree": 5, "disagree": 0, "too_close_to_tell": 3}, "on_each_pair's_order": {"agree": 21, "disagree": 1, "too_close_to_tell": 6}}, "r²SCAN against r²SCAN+rVV10": {"on_each_member's_sign": {"agree": 6, "disagree": 0, "too_close_to_tell": 2}, "on_each_pair's_order": {"agree": 23, "disagree": 1, "too_close_to_tell": 4}, "mean_difference": 0.264, "mean_absolute_difference_as_percent_of_the_mean_size": 83.1, "mean_absolute_difference_in_changes_between_members_as_percent_of_their_mean_size": 31.0}, "rev-vdW-DF2 against r²SCAN+rVV10": {"on_each_member's_sign": {"agree": 6, "disagree": 0, "too_close_to_tell": 2}, "on_each_pair's_order": {"agree": 22, "disagree": 0, "too_close_to_tell": 6}, "mean_difference": 0.065, "mean_absolute_difference_as_percent_of_the_mean_size": 22.8, "mean_absolute_difference_in_changes_between_members_as_percent_of_their_mean_size": 21.4}, "PBE0-D3(BJ) against r²SCAN+rVV10": {"on_each_member's_sign": {"agree": 7, "disagree": 0, "too_close_to_tell": 1}, "on_each_pair's_order": {"agree": 23, "disagree": 0, "too_close_to_tell": 5}, "mean_difference": 0.0625, "mean_absolute_difference_as_percent_of_the_mean_size": 24.4, "mean_absolute_difference_in_changes_between_members_as_percent_of_their_mean_size": 19.6}}}]}